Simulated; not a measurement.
{"series": "Sb in conducting nitrides, on a metal's site", "what_changes": "the host", "about": "These values are gathered from the members' own records, and the series may have further members that aren't given here. A pair of members is compared in the methods that have both. The methods disagree on it if two put it in opposite orders, each by more than any stated margin, and it's otherwise too close to tell if one is within that margin. Signs are counted likewise. A percentage is null where the mean size is within the margin. Agreement between methods doesn't show that they're right.", "quantities": [{"quantity": "the solution energy from the guest's element, with the replaced atom going to its own pure element, in eV", "methods_and_checks": ["Calculated in the DFT code at 0 K, at r²SCAN's structures, which began from a learned potential's search. The other methods are single points. These solution energies haven't been checked against measurements."], "members": [{"member": "TiN (Ti site)", "r²SCAN": 8.43, "PBEsol": 8.08, "RPBE": 7.8, "optB86b-vdW": 8.16}, {"member": "Ti₂AlN (Al site)", "r²SCAN": 0.08, "PBEsol": -0.11, "RPBE": 0.16, "optB86b-vdW": 0.02}, {"member": "Ti₂AlN (Ti site)", "r²SCAN": 4.16, "PBEsol": 4.14, "RPBE": 3.91, "optB86b-vdW": 4.07}, {"member": "Ti₂N (Ti site)", "note": "Its own record lists a doubt.", "r²SCAN": 4.56, "PBEsol": 4.28, "RPBE": 4.24, "optB86b-vdW": 4.33}, {"member": "ordered TiAlN₂ (Al site)", "r²SCAN": 7.67, "PBEsol": 7.04, "RPBE": 7.03, "optB86b-vdW": 7.3}, {"member": "ordered TiAlN₂ (Ti site)", "r²SCAN": 8.45, "PBEsol": 7.94, "RPBE": 7.89, "optB86b-vdW": 8.16}, {"member": "ordered Ti₂CN (Ti site)", "r²SCAN": 7.61, "PBEsol": 7.31, "RPBE": 7.17, "optB86b-vdW": 7.45}, {"member": "V₂N (V site)", "r²SCAN": 5.21, "PBEsol": 4.89, "RPBE": 4.83, "optB86b-vdW": 4.96}, {"member": "hexagonal VN (V site)", "r²SCAN": 7.51, "PBEsol": 7.2, "RPBE": 7.04, "optB86b-vdW": 7.28}, {"member": "ZrN (Zr site)", "r²SCAN": 7.36, "PBEsol": 6.92, "RPBE": 6.68, "optB86b-vdW": 6.95}, {"member": "Nb₂N (Nb site)", "r²SCAN": 3.9, "PBEsol": 3.69, "RPBE": 3.68, "optB86b-vdW": 3.76}, {"member": "Nb₄N₃ (Nb site)", "r²SCAN": 4.96, "PBEsol": 4.92, "RPBE": 4.6, "optB86b-vdW": 4.81}, {"member": "hexagonal NbN (Nb site)", "r²SCAN": 5.79, "PBEsol": 5.35, "RPBE": 5.29, "optB86b-vdW": 5.46}, {"member": "orthorhombic MoN (Mo site)", "note": "Its own record lists a doubt.", "r²SCAN": 5.44, "PBEsol": 5.05, "RPBE": 4.89, "optB86b-vdW": 5.08}, {"member": "tetragonal Mo₂N (Mo site)", "note": "Its own record lists a doubt.", "r²SCAN": 2.86, "PBEsol": 2.8, "RPBE": 2.72, "optB86b-vdW": 2.78}, {"member": "HfN (Hf site)", "r²SCAN": 7.69, "PBEsol": 7.19, "RPBE": 6.84, "optB86b-vdW": 7.19}, {"member": "Ta₂N (Ta site)", "r²SCAN": 4.59, "PBEsol": 4.28, "RPBE": 4.25, "optB86b-vdW": 4.34}, {"member": "Ta₄N₅ (Ta site)", "r²SCAN": 6.74, "PBEsol": 6.64, "RPBE": 6.47, "optB86b-vdW": 6.7}, {"member": "Ta₅N₆ (Ta site)", "note": "Its own record lists a doubt.", "r²SCAN": 6.02, "PBEsol": 5.73, "RPBE": 5.5, "optB86b-vdW": 5.76}, {"member": "ordered Ta₄N₃ (Ta site)", "note": "Its own record lists a doubt.", "r²SCAN": 4.62, "PBEsol": 4.72, "RPBE": 4.24, "optB86b-vdW": 4.55}, {"member": "ordered TiTaN₂ (Ta site)", "r²SCAN": 6.3, "PBEsol": 6.32, "RPBE": 5.98, "optB86b-vdW": 6.29}, {"member": "ordered TiTaN₂ (Ti site)", "r²SCAN": 8.18, "PBEsol": 8.07, "RPBE": 7.67, "optB86b-vdW": 8.06}, {"member": "ε-TaN (Ta site)", "note": "Its own record lists a doubt.", "r²SCAN": 4.75, "PBEsol": 4.25, "RPBE": 4.29, "optB86b-vdW": 4.35}, {"member": "θ-TaN (Ta site)", "r²SCAN": 6.11, "PBEsol": 5.58, "RPBE": 5.52, "optB86b-vdW": 5.7}, {"member": "NbO-type WN (W site)", "r²SCAN": 5.16, "PBEsol": 4.9, "RPBE": 4.9, "optB86b-vdW": 4.97}], "agreement": {"margin": 0.05, "all methods": {"on_each_member's_sign": {"agree": 24, "disagree": 1}, "on_each_pair's_order": {"agree": 281, "disagree": 9, "too_close_to_tell": 10}}, "PBEsol against r²SCAN": {"on_each_member's_sign": {"agree": 24, "disagree": 1}, "on_each_pair's_order": {"agree": 283, "disagree": 6, "too_close_to_tell": 11}, "mean_difference": -0.279, "mean_absolute_difference_as_percent_of_the_mean_size": 5.0, "mean_absolute_difference_in_changes_between_members_as_percent_of_their_mean_size": 10.3}, "RPBE against r²SCAN": {"on_each_member's_sign": {"agree": 25, "disagree": 0}, "on_each_pair's_order": {"agree": 285, "disagree": 3, "too_close_to_tell": 12}, "mean_difference": -0.422, "mean_absolute_difference_as_percent_of_the_mean_size": 7.4, "mean_absolute_difference_in_changes_between_members_as_percent_of_their_mean_size": 10.2}, "optB86b-vdW against r²SCAN": {"on_each_member's_sign": {"agree": 24, "disagree": 0, "too_close_to_tell": 1}, "on_each_pair's_order": {"agree": 287, "disagree": 5, "too_close_to_tell": 8}, "mean_difference": -0.227, "mean_absolute_difference_as_percent_of_the_mean_size": 3.9, "mean_absolute_difference_in_changes_between_members_as_percent_of_their_mean_size": 7.2}}}, {"quantity": "the migration barrier of the guest and a vacancy as a pair, along the easiest direction, in eV"}, {"quantity": "the activation energy at a fixed concentration of vacancies, in eV"}, {"quantity": "the binding energy of the lowest pair of the guest and a vacancy, positive where they attract, in eV"}]}